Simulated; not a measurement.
{"formula": "SnO2", "space_group": "P4_2/mnm", "property": "core-level shift in X-ray photoemission", "of": {"line": "O 1s", "reference": "IrO₂, in space group 136"}, "method": {"name": "r²SCAN without spin–orbit coupling, with a core electron taken out of one atom in a supercell of 48 atoms, and the valence electrons relaxed (ΔSCF). Our own script subtracts the reference crystal's result", "program": "VASP 6.6.1, with our DFT code and pydefect 0.10.1 for a charged supercell's images", "known_error": "In our tests on 16 lines of oxides with a gap, 11 shifts were 0.4 to 1.5 eV above the measured ones, by 1.1 on average, and the others, which were Ti's and those of the narrow-gap Bi₂O₂Se, were up to 0.8 below them."}, "notes": ["The hole leaves the supercell charged. The screening part includes a correction of +0.61 eV for its periodic images, with the electrons' permittivity of 4.0 to 4.4 that our DFT code gives in r²SCAN.", "Counted from the valence band's top, as the known error's measurements of such crystals are too, a shift tells as much of that top as of the atom's charge. Counted from the Fermi level, as most spectra are, the line would lie higher by up to that top's real distance from the conduction band. The top is r²SCAN's, whose error differs between kinds of state, so a small shift between two crystals with unlike tops may be the functional's.", "A positive shift is a higher binding energy than the reference's. The initial-state part is from the level's depth in the ground state, and the screening part is positive where the hole is screened less well than in the reference. Satellites, vibrations and surfaces are left out.", "The level's depth is from the crystal's own cell, and the screening part from two runs of the supercell with the same settings, with the hole and without. There the hole's atom is a species of its own, and the others may have softer PAW files.", "The reference was calculated at its measured structure.", "The remaining notes are on the crystal's structure and ground state.", "The gap of an oxide of Zn, Cd, In or tetravalent Sn in r²SCAN is often half the real one."], "structure": {"cell": {"a": 4.76, "c": 3.201}, "sites": [["Sn", "2a", 0, 0, 0], ["O", "4f", 0.3059, 0.3059, 0]], "relaxed_in": "r²SCAN", "starting_structure": "a measured one from the Crystallography Open Database"}, "values": {"binding_energy_from_the_valence_band_top_eV": 528.53, "binding_energy_shift_eV": -1.47, "initial_state_part_eV": -3.13, "screening_part_eV": 1.66, "counted_from": "the valence band's top", "reference_counted_from": "the Fermi level"}, "ground_state": {"method": "r²SCAN", "program": "our DFT code", "energy_above_hull_meV_per_atom": 0, "magnetic_order": "none"}, "run_times": {"this_property": ["Our DFT code, r²SCAN DFPT permittivity and Born charges with their ground state (6 atoms, 250 k-points, 250-point k-mesh for the density and further k-points of its own for the field's response): 28 s on 4 vCPUs (AMD EPYC).", "pydefect, image-charge correction: 1 s on 4 vCPUs (AMD EPYC).", "Its runs, timed or not, include those on its reference."]}}